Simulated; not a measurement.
{"formula": "SrAu2F8", "space_group": "I422", "property": "relaxed structure and formation energy", "method": {"name": "r²SCAN", "program": "our DFT code", "known_error": "On oxides and halides in our tests, it missed measured formation enthalpies by 0.07 eV per atom and volumes by 1% on average. Its competing phases and elements may have used any of our builds. Put on one zero, their energies agreed within 0.13 meV per atom in nine of ten, but about one magnetic run in fifty ended in another state."}, "notes": ["A learned potential took the relaxation's first steps, and DFT finished it. No distortion of lower symmetry was looked for, except any that an order of spins or orbitals brings, so the crystal may be unstable against one.", "The values with spin–orbit coupling rest on a further run, with no atom moved. All the others leave it out. In our tests on six compounds, our DFT code and VASP differed by 0.01 eV per atom on average in the coupling's effect on the formation energy.", "The hull is built from a list of measured and predicted phases of these elements, in the same method. Most of those were relaxed by a learned potential and then loosely by DFT, which in a few left the potential's cell as it was.", "In our tests the cohesive energies of 22 transition metals missed by 0.4 eV per atom on average, and a compound carries its elements' errors in proportion.", "The formation energy is relative to fcc Sr (ferromagnetic in r²SCAN, unlike the real metal; the moments lower that metal by about 8 meV per Sr atom), fcc Au and F₂ molecules.", "In our tests on compounds of Rh, Ir, Pd, Pt or Au with oxygen or a halogen, the gap in r²SCAN was typically 30 to 50% narrower than HSE06's, which may itself be too wide."], "values": {"formation_energy_eV_per_atom": -2.078, "energy_above_hull_meV_per_atom": 7, "cohesive_energy_eV_per_atom": 3.5, "band_gap_eV": 2.74, "gap_is_direct": false, "least_direct_gap_eV": 2.75, "density_g_per_cm3": 5.78, "volume_Å3_per_atom": 16.54, "magnetic_order": "none", "formation_energy_with_spin_orbit_eV_per_atom": -2.1, "band_gap_with_spin_orbit_eV": 2.65, "least_direct_gap_with_spin_orbit_eV": 2.65, "dimensions_of_bonding": 3, "is_polar": false, "nearest_neighbours_Å": {"Au–F": 1.93, "Sr–F": 2.52}, "neighbours": {"Sr": "8 F at 2.52 Å [SrF₈ square antiprism]", "Au": "4 F at 1.93 Å [AuF₄ square]", "F": "1 Au at 1.93 Å and 1 Sr at 2.52 Å"}, "shortest_distances_of_other_pairs_Å": {"Sr–Au": 3.99}, "lowest_mixture_of_other_formulas": [{"formula": "AuF3", "space_group": "P6_122", "share_of_atoms": 0.727, "formation_energy_eV_per_atom": -1.152, "structure_is_from": "the Materials Project"}, {"formula": "SrF2", "space_group": "Fm-3m", "share_of_atoms": 0.273, "formation_energy_eV_per_atom": -4.24, "structure_is_from": "the Materials Project"}], "energy_above_that_mixture_meV_per_atom": -84}, "structure": {"cell": {"a": 5.729, "c": 11.086}, "sites": [["Sr", "2a", 0, 0, 0], ["Au", "4d", 0, 0.5, 0.25], ["F", "16k", 0.164, 0.3244, 0.8726]], "relaxed_in": "r²SCAN", "before_relaxation": {"source": "a calculated one, made by putting other elements into a structure from the Materials Project or the Crystallography Open Database and relaxing it with the learned potential PET-OMat", "space_group": "I422", "cell": {"a": 5.857, "c": 11.261}, "sites": [["Sr", "2a", 0, 0, 0], ["Au", "4d", 0, 0.5, 0.25], ["F", "16k", 0.16, 0.325, 0.8726]]}}, "notes_on_the_results": {"notes": ["Through its 8 F, Sr shares corners with 8 Au. Through its 4 F, Au shares corners with 4 Sr.", "The crystal lies 7 meV per atom above another structure of this formula, one built by analogy with a form of BaAu₂F₈, in space group I-4. That structure has a formation energy of −2.085 eV per atom and 15.3 Å³ per atom, and is listed with 22 atoms in its primitive cell. On its own mesh of k-points, that structure's gap is 3.0 eV in r²SCAN.", "No moments survive from a start with parallel spins.", "The band gap is indirect, from the zone-boundary point k = (0, 0, 1) to the zone-boundary point k = (0.5, 0.5, 0). The least direct gap lies at the zone-boundary point k = (0.5, 0.5, 0). Here k is in the reciprocal axes of the conventional cell."]}, "run_times": {"relaxation_and_ground_state": ["Our DFT code, r²SCAN single point, 3 runs (11 atoms): from 9 s (32 k-points) to 16 s (200 k-points) on 4 vCPUs (AMD EPYC), summing to 40 s.", "Our DFT code, r²SCAN relaxation (11 atoms, 75 k-points, 5 steps): 15 s on 4 vCPUs (AMD EPYC).", "Our DFT code, r²SCAN single point with band energies, 2 runs (11 atoms, 75 k-points): 10 s (bands at 8 k-points) and 17 s (bands at 39 k-points) on 4 vCPUs (AMD EPYC).", "Our DFT code, r²SCAN+SOC single point with band energies (11 atoms, 32 k-points, bands at 8 k-points): 24 s on 4 vCPUs (AMD EPYC).", "Together these used 7.1 vCPU-minutes."]}}